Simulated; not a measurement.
{"material": "amorphous Si₀.₉Al₀.₁O₁.₁₉N₀.₅₁ on GaN", "family": "amorphous insulators on GaN and silicon carbide", "design": {"channel": "GaN", "host": "Si", "guest": "Al", "share": 0.1, "nitrogen": 0.3}, "what": "one cell of amorphous Si₀.₉Al₀.₁O₁.₁₉N₀.₅₁", "formula": "Al5N23O53Si40", "method": "Quenched from the melt with the learned potential PET-MAD, which also gave the vibrations, and relaxed with its cell in r²SCAN (our DFT code). The gap with vibrations is from one snapshot, so its difference from the gap at rest is noisy. A gap is at Γ. It passes over one filled level for every 20 anions, and up to as many empty ones that are spread over fewer than ten atoms. The optical permittivity is from r²SCAN in VASP.", "check_against_measurements": {"summary": "Barriers for holes were compared with 18 photoemission values from three groups, mostly of simple oxides on GaN. A change of insulator within one group's values was 0.63 eV off, against 1.03 eV for predicting no change, but among the metal oxides alone it was hardly better than predicting no change. Barriers for electrons failed the same check (1.6 eV off, no better than no change), and oxynitrides, the interface's own dipole and the other properties are unchecked.", "properties": {"barrier for holes": {"bar": "missed, with an error in a change of 0.63 eV, where 0.5 was allowed and predicting no change gives 1.03", "least_change_taken_as_resolved": "0.65 eV"}}, "failed": {"barrier for electrons": "an error in a change of 1.63 eV, against a bar of 0.50 and 1.60 for predicting no change"}}, "known_limit": "Against 12 measured cases on GaN and SiC, ten of this method's conduction edges were within about 0.8 eV, as often high as low. MgO's was about 3 eV too low, and that of an oxide of Al and Ti 1.5 eV too high. So a change in the barrier for electrons between insulators was no better than predicting none.", "caveats": ["By our own rule, a cell is partly crystallised if its cations' strongest Bragg peak is over half a perfect crystal's. Glassy ones have 0.15 to 0.4 of it, and some lie between.", "The hybrid's gaps of these glasses can miss those of real films by about 2 eV either way. Silica's is 9.9 eV against a measured 8.9 (Afanas'ev and Stesmans, 2000), and MgO's barriers on GaN are 2.3 eV for holes and 0.1 for electrons, against a measured 1.2 and 2.8 (Supardan and colleagues, 2019)."], "quench_ps": 13.8, "partly_crystallised": false, "density_g_cm3": 2.336, "optical_permittivity_zz": 2.519, "gap_ev": {"r2scan": 3.988, "hse06": 4.958, "dielectric_dependent_pbe0": 7.061, "dielectric_dependent_pbe0_with_vibrations": 7.095}, "cations": {"Al": {"anions_around": 4.0, "median_bond_angstrom": 1.815}, "Si": {"anions_around": 4.0, "median_bond_angstrom": 1.648}}, "largest_force_left_ev_angstrom": 0.031, "structure_from_learned_potential": {"lattice_angstrom": [[12.022, 0.0, 0.0], [0.0, 12.022, 0.0], [0.0, 0.0, 12.022]], "sites_fractional": [["O", 0.2265, 0.7845, 0.0588], ["O", 0.1686, 0.638, 0.4317], ["O", 0.1042, 0.7379, 0.2569], ["O", 0.2301, 0.281, 0.2108], ["Si", 0.2171, 0.5604, 0.5292], ["O", 0.3264, 0.3868, 0.9053], ["Si", 0.1768, 0.5888, 0.7674], ["O", 0.8341, 0.9441, 0.4717], ["Al", 0.4628, 0.6534, 0.5014], ["N", 0.779, 0.8942, 0.8297], ["O", 0.3019, 0.6558, 0.2555], ["O", 0.369, 0.7969, 0.8448], ["Si", 0.9107, 0.2271, 0.8408], ["N", 0.1098, 0.2335, 0.5456], ["Si", 0.5193, 0.8298, 0.3812], ["O", 0.5113, 0.038, 0.5652], ["Si", 0.8942, 0.4975, 0.5586], ["Al", 0.2767, 0.813, 0.7298], ["Si", 0.1339, 0.2022, 0.6896], ["Si", 0.1421, 0.8277, 0.1516], ["Si", 0.8804, 0.9819, 0.8046], ["O", 0.5264, 0.2559, 0.8453], ["Si", 0.8969, 0.003, 0.3691], ["Si", 0.1076, 0.2451, 0.2537], ["O", 0.0134, 0.8254, 0.1122], ["Si", 0.2164, 0.9787, 0.6069], ["Si", 0.554, 0.3345, 0.7388], ["O", 0.5921, 0.5955, 0.5537], ["Al", 0.9482, 0.7411, 0.2192], ["O", 0.8892, 0.0254, 0.6709], ["O", 0.6319, 0.3765, 0.2659], ["Si", 0.486, 0.915, 0.6174], ["O", 0.5525, 0.4078, 0.4623], ["N", 0.1976, 0.082, 0.6925], ["O", 0.5676, 0.1978, 0.4232], ["O", 0.3553, 0.1019, 0.2552], ["Si", 0.8688, 0.6692, 0.655], ["Si", 0.605, 0.5564, 0.8666], ["N", 0.1529, 0.9958, 0.4795], ["N", 0.8652, 0.5266, 0.6931], ["O", 0.4155, 0.9089, 0.3442], ["O", 0.7279, 0.5065, 0.8551], ["Si", 0.4358, 0.65, 0.2429], ["Si", 0.0583, 0.8148, 0.7697], ["N", 0.4902, 0.6929, 0.3605], ["O", 0.4292, 0.9426, 0.1277], ["O", 0.3773, 0.212, 0.0633], ["N", 0.9168, 0.6355, 0.5216], ["O", 0.1312, 0.325, 0.9806], ["N", 0.7419, 0.7363, 0.6546], ["N", 0.4817, 0.7298, 0.1327], ["Si", 0.5498, 0.3147, 0.3596], ["Si", 0.4854, 0.6072, 0.059], ["N", 0.6647, 0.4039, 0.6663], ["O", 0.8036, 0.0081, 0.2705], ["O", 0.9798, 0.4265, 0.1268], ["N", 0.5372, 0.8031, 0.5268], ["O", 0.9887, 0.4088, 0.545], ["N", 0.1701, 0.7236, 0.8215], ["O", 0.7295, 0.698, 0.4225], ["Si", 0.3522, 0.2244, 0.1958], ["Si", 0.015, 0.3178, 0.0522], ["Si", 0.5242, 0.3984, 0.1804], ["N", 0.3783, 0.6016, 0.9647], ["Si", 0.8324, 0.6073, 0.4066], ["O", 0.0041, 0.9195, 0.8311], ["Al", 0.2804, 0.7208, 0.9448], ["O", 0.5402, 0.8502, 0.9607], ["O", 0.3444, 0.5953, 0.5483], ["N", 0.3426, 0.8986, 0.624], ["O", 0.9431, 0.111, 0.4412], ["N", 0.2141, 0.9276, 0.2316], ["N", 0.5092, 0.4647, 0.809], ["O", 0.538, 0.3656, 0.0521], ["O", 0.131, 0.4913, 0.8478], ["O", 0.8236, 0.3125, 0.7809], ["Si", 0.7291, 0.8955, 0.2432], ["Si", 0.089, 0.3558, 0.4746], ["Si", 0.6508, 0.4634, 0.5362], ["Si", 0.5288, 0.8572, 0.0933], ["O", 0.5281, 0.2446, 0.637], ["N", 0.7778, 0.4825, 0.4729], ["O", 0.634, 0.8838, 0.34], ["Si", 0.7764, 0.4348, 0.7518], ["Si", 0.1799, 0.6336, 0.2993], ["N", 0.5517, 0.8748, 0.738], ["Si", 0.1347, 0.9878, 0.3337], ["O", 0.2031, 0.3037, 0.755], ["O", 0.6503, 0.9008, 0.1335], ["Si", 0.385, 0.5063, 0.8602], ["O", 0.2004, 0.4323, 0.4933], ["N", 0.1219, 0.1294, 0.329], ["O", 0.9241, 0.2882, 0.9607], ["Si", 0.3552, 0.9696, 0.2366], ["Si", 0.0796, 0.1236, 0.4652], ["O", 0.7182, 0.1345, 0.5614], ["Si", 0.7929, 0.0203, 0.5772], ["O", 0.8717, 0.1019, 0.869], ["N", 0.0462, 0.3518, 0.3352], ["Si", 0.0052, 0.4725, 0.2533], ["O", 0.5645, 0.6773, 0.8171], ["O", 0.6013, 0.5804, 0.9989], ["O", 0.1456, 0.863, 0.6724], ["O", 0.3099, 0.5614, 0.7627], ["Si", 0.1905, 0.3694, 0.8708], ["O", 0.1291, 0.5274, 0.2391], ["O", 0.9636, 0.7326, 0.7254], ["O", 0.0063, 0.936, 0.3212], ["Si", 0.5825, 0.1532, 0.5511], ["N", 0.4716, 0.5295, 0.1782], ["Si", 0.6636, 0.7203, 0.5391], ["Al", 0.452, 0.2884, 0.9667], ["O", 0.0175, 0.2191, 0.7606], ["O", 0.1411, 0.5874, 0.6388], ["O", 0.0318, 0.2214, 0.1441], ["Si", 0.6989, 0.8616, 0.7267], ["O", 0.8167, 0.7947, 0.2387], ["N", 0.9164, 0.5868, 0.2897], ["N", 0.4439, 0.3098, 0.2632], ["O", 0.6956, 0.9393, 0.6167], ["Si", 0.5085, 0.7983, 0.8439]]}, "structure_after_r2scan": {"lattice_angstrom": [[11.913, 0.316, -0.017], [0.316, 11.932, -0.105], [-0.017, -0.105, 12.153]], "sites_fractional": [["O", 0.2221, 0.7805, 0.0587], ["O", 0.168, 0.6358, 0.4323], ["O", 0.1044, 0.7416, 0.2613], ["O", 0.2299, 0.2784, 0.2039], ["Si", 0.222, 0.5582, 0.528], ["O", 0.3329, 0.381, 0.9029], ["Si", 0.1791, 0.5846, 0.7654], ["O", 0.8358, 0.9534, 0.4742], ["Al", 0.4632, 0.6565, 0.4999], ["N", 0.7749, 0.9052, 0.8294], ["O", 0.3062, 0.6571, 0.2608], ["O", 0.3652, 0.7995, 0.8464], ["Si", 0.9131, 0.2311, 0.8429], ["N", 0.1175, 0.2326, 0.5437], ["Si", 0.5172, 0.8316, 0.3838], ["O", 0.4991, 0.0416, 0.5713], ["Si", 0.8969, 0.4951, 0.5571], ["Al", 0.2751, 0.8081, 0.7285], ["Si", 0.1331, 0.2015, 0.6882], ["Si", 0.1376, 0.8259, 0.1525], ["Si", 0.8784, 0.9865, 0.8059], ["O", 0.5411, 0.2528, 0.8422], ["Si", 0.8893, 0.0139, 0.3709], ["Si", 0.1101, 0.2439, 0.2511], ["O", 0.0075, 0.8217, 0.1148], ["Si", 0.2063, 0.9702, 0.6043], ["Si", 0.5598, 0.335, 0.7382], ["O", 0.5948, 0.5964, 0.5528], ["Al", 0.9471, 0.7426, 0.2237], ["O", 0.8826, 0.0292, 0.6742], ["O", 0.6354, 0.3603, 0.2663], ["Si", 0.4788, 0.9169, 0.6204], ["O", 0.5564, 0.4084, 0.4571], ["N", 0.1858, 0.073, 0.6921], ["O", 0.5536, 0.1943, 0.4253], ["O", 0.3547, 0.102, 0.2523], ["Si", 0.8682, 0.6661, 0.6571], ["Si", 0.6057, 0.5583, 0.8653], ["N", 0.1464, 0.9924, 0.4767], ["N", 0.8674, 0.5221, 0.6907], ["O", 0.4087, 0.908, 0.3416], ["O", 0.7321, 0.5127, 0.849], ["Si", 0.4416, 0.6501, 0.2441], ["Si", 0.0563, 0.8106, 0.7663], ["N", 0.4956, 0.6933, 0.3611], ["O", 0.4193, 0.9401, 0.1237], ["O", 0.3882, 0.2076, 0.0605], ["N", 0.9158, 0.634, 0.5248], ["O", 0.138, 0.3244, 0.9792], ["N", 0.7387, 0.7364, 0.6593], ["N", 0.4829, 0.7274, 0.1336], ["Si", 0.5477, 0.3103, 0.3582], ["Si", 0.4869, 0.6029, 0.0599], ["N", 0.6672, 0.4023, 0.6609], ["O", 0.7892, 0.018, 0.278], ["O", 0.9881, 0.432, 0.1275], ["N", 0.5341, 0.8059, 0.528], ["O", 0.0026, 0.4136, 0.5444], ["N", 0.1702, 0.7213, 0.82], ["O", 0.729, 0.7024, 0.4263], ["Si", 0.3563, 0.2224, 0.1903], ["Si", 0.0214, 0.3207, 0.0513], ["Si", 0.5298, 0.3907, 0.1791], ["N", 0.3784, 0.5979, 0.9657], ["Si", 0.8348, 0.6093, 0.4087], ["O", 0.0038, 0.9187, 0.8293], ["Al", 0.2794, 0.7205, 0.9432], ["O", 0.5405, 0.8477, 0.9628], ["O", 0.348, 0.5965, 0.5471], ["N", 0.3372, 0.8925, 0.624], ["O", 0.9379, 0.1231, 0.4384], ["N", 0.2091, 0.9269, 0.2291], ["N", 0.5152, 0.4629, 0.811], ["O", 0.5455, 0.3578, 0.0517], ["O", 0.1333, 0.489, 0.8438], ["O", 0.8164, 0.3104, 0.7851], ["Si", 0.7216, 0.9028, 0.2503], ["Si", 0.101, 0.3557, 0.4715], ["Si", 0.655, 0.4609, 0.532], ["Si", 0.5254, 0.8544, 0.094], ["O", 0.5169, 0.2548, 0.6357], ["N", 0.7823, 0.4815, 0.47], ["O", 0.6282, 0.8912, 0.3472], ["Si", 0.7776, 0.435, 0.7471], ["Si", 0.1839, 0.6346, 0.3016], ["N", 0.5467, 0.8806, 0.7412], ["Si", 0.1287, 0.9869, 0.3326], ["O", 0.2086, 0.2946, 0.756], ["O", 0.6422, 0.9016, 0.141], ["Si", 0.3879, 0.5006, 0.8625], ["O", 0.2132, 0.4283, 0.49], ["N", 0.1217, 0.1302, 0.3293], ["O", 0.9294, 0.2966, 0.9599], ["Si", 0.3486, 0.9692, 0.2341], ["Si", 0.0762, 0.1268, 0.4637], ["O", 0.7058, 0.1368, 0.5654], ["Si", 0.7858, 0.0223, 0.5816], ["O", 0.88, 0.1064, 0.8728], ["N", 0.0532, 0.3555, 0.3344], ["Si", 0.0131, 0.4765, 0.254], ["O", 0.5623, 0.6792, 0.8164], ["O", 0.6031, 0.577, 0.9969], ["O", 0.1402, 0.8532, 0.6661], ["O", 0.3136, 0.5542, 0.7628], ["Si", 0.1958, 0.365, 0.8696], ["O", 0.1366, 0.5291, 0.2387], ["O", 0.9618, 0.7281, 0.7284], ["O", 0.9989, 0.9439, 0.3173], ["Si", 0.5685, 0.1552, 0.5531], ["N", 0.4806, 0.527, 0.1784], ["Si", 0.6629, 0.7211, 0.5429], ["Al", 0.4649, 0.279, 0.9649], ["O", 0.0161, 0.2286, 0.7576], ["O", 0.1453, 0.5839, 0.6375], ["O", 0.0346, 0.2224, 0.1411], ["Si", 0.6961, 0.8665, 0.7289], ["O", 0.8152, 0.8017, 0.2472], ["N", 0.9203, 0.5917, 0.2929], ["N", 0.4446, 0.3087, 0.2585], ["O", 0.6924, 0.9391, 0.6169], ["Si", 0.5057, 0.803, 0.8445]]}, "run_times": ["r²SCAN and HSE06 on the channel's crystal in our DFT code (4 atoms): 11 s on 16 vCPUs (Intel Xeon).", "melt, quench and vibrations of the glass with PET-MAD, 6 runs (121 atoms): 1,968 to 2,342 s each on 4 vCPUs (AMD EPYC).", "r²SCAN relaxation of the glass in our DFT code, 6 runs (121 atoms): 79 to 375 s each on 16 vCPUs (AMD EPYC, Intel Xeon).", "levels of the glass in our DFT code, once with HSE06 and twice with dielectric-dependent PBE0, 6 runs (121 atoms): 205 to 461 s each on 16 vCPUs (AMD EPYC, Intel Xeon).", "melt and quench of the insulator on the channel with PET-MAD, 10 runs (305 atoms): 994 to 2,190 s each on 16 vCPUs (AMD EPYC, Intel Xeon).", "r²SCAN relaxation of the stack in our DFT code, 10 runs (395 atoms): 376 to 1,124 s each on 16 vCPUs (AMD EPYC, Intel Xeon)."]}